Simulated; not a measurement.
{"fragment": "H", "formula": "H", "covered_by": "SiCl*, 10 in the cell, or 9.6 a nm²", "face": "δ-Ni₂Si(100)", "about": "Part of a network of reactions for the thermal atomic layer deposition of Ni2Si on itself. The slab was cut from the crystal at rev-vdW-DF2's lattice (a = 5.016, b = 3.715, c = 7.040 Å), and is 6.9 Å thick, with its lowest 44% of atoms held and Ni outermost. In rev-vdW-DF2 it had the lowest surface energy, by only 1 to 3%, of 57 endings of 9 low-index faces that aren't polar, each in its smallest cell, at chemical potentials midway between those of the film's equilibria with its two neighbouring solids. In rev-vdW-DF2's tests of this slab with Cl, CO and an adatom, a finer k-mesh than the energies' moved an energy of adsorption by up to 0.007 eV (0.5%), a wider cell (where the site was the same) by 0.009 eV (0.7%), and more held layers by 0.07 eV (5.0%), where the percentages are of those energies' mean size. The film is taken to be this form of the crystal, though it may grow in another, or be amorphous.", "method": "Plane-wave PAW DFT in our DFT code. rev-vdW-DF2 made the structures and vibrations, from starts that learned potentials proposed, and r²SCAN+rVV10, optB88-vdW and RPBE are single points on those structures. optB88-vdW is close kin to rev-vdW-DF2, so their agreement shows little. RPBE has no dispersion, so it binds large fragments too weakly, to the slab and to each other. A star marks what is adsorbed. Energies are electronic, with no zero-point energy unless they say so. PET-MAD ran with D3 dispersion. The slab is Ni48Si24, with its lowest 32 atoms held, in a cell of 1.05 nm² by 25 Å, with a dipole correction. Its k-mesh is 2×2 shifted for structures and 3×3 for energies, which are extrapolated from a Gaussian smearing of 0.2 eV. Each energy had a search for lower electronic states. rev-vdW-DF2's also tested for a magnet, and the other methods have spin only where it found one. In a bond or a structure the slab's atoms are marked (s) and the layer's (l), and z is from the slab's highest atom under the layer alone. Atoms count as bonded within 1.22 times the sum of their covalent radii plus 0.1 Å, and hollows of different stacking aren't told apart. Wavenumbers are with the slab held still, so by the reduced mass the stretch of a bond to one of its atoms is too low, by up to about half where that atom is much the lighter. The layer is held still too, so the stretch of a heavy atom's bond to one of its light atoms can be several times too low. The layer's copies are spectators, and whatever the equation names is added to them. Every structure has that same count, which stay whole on the slab but are arranged anew, and its energy is taken against the layer alone, as its own search arranged it, which needn't be the lowest way. What is added can squeeze the spectators into the rest of a small cell, which can cost more than on a wide face at this coverage. Only a metal atom that is added, bare or in a complex, may bond to spectators, and not if one of its ligands is their like. Any other bond to one counts as another species, and so as another step. Whether such a layer would form, or last at a process's temperature, isn't tested here.", "the_layer_alone_in_rev-vdW-DF2": {"copies_by_their_bonds": {"Si to 2 Ni": 4, "Si to 3 Ni and 1 Si": 4, "Si to 3 Ni and 3 Si": 2}, "contacts_of_bonding_length_between_copies": {"Si–Si": 8, "Cl–Si": 2}}, "known_errors": ["Against 9 binding energies of H, O and small molecules on Ru, Rh and Ir, derived from measurements, the mean absolute error was 0.33 eV (29% of the mean size) in rev-vdW-DF2, 0.49 (43%) in r²SCAN+rVV10, 0.33 (29%) in optB88-vdW and 0.29 (25%) in RPBE. In rev-vdW-DF2, all of them were too strong. RPBE's error is mostly that of NH₃ and two alkanes, which it binds too weakly or not at all. In rev-vdW-DF2, 7 differences between them of over 0.2 eV (0.61 on average) were 25% off, and 100% had the right sign. So rev-vdW-DF2 missed our pass mark (0.2 eV and 25%, with differences under 50% off and 85% right in sign). Trends between faces are barely tested. No measured case had a halogen, a precursor or a large ligand, or was on Mo or a compound.", "That check is of clean faces. Among spectators only two values were checked, water's binding among O on Ru and CO's barrier to burning among O on Rh (with 0.44 of a layer, against the measured 0.5), and the mean absolute error was 0.18 eV (20% of the mean size) in rev-vdW-DF2, 0.33 (37%) in r²SCAN+rVV10, 0.18 (21%) in optB88-vdW and 0.27 (30%) in RPBE. These are too few for a pass.", "A lower arrangement may exist. A fragment that is no step's reactant has seldom had such a start.", "Of 161 random states and tops on covered faces, a search twice as long from another seed found one lower by over 0.1 eV for 29 (18%), by 1.12 eV at most, and only a higher one for 25. It found one for 1 of the 2 that had none.", "In 14 random cases with no spin in the narrower cells, VASP's r²SCAN+rVV10 gave the saddles' heights over their two ends within 0.008 eV of this program's on average (1.0% of their mean size), and 0.04 eV at worst."], "search": "The learned potential PET-MAD relaxed 64 starts, and then 32 changes to the lowest. Some were set aside, as a spectator broke up (29 starts); it bonded to a spectator (15 starts); a spectator rose out of contact with the slab (1 start); one of the slab's atoms left its site (1 start). Another learned potential relaxed the lowest again. DFT relaxed 4 of the proposed structures.", "reaction": "0.5 H2(g) → H*", "its_energy_eV": {"covered": {"rev-vdW-DF2": 0.32, "r²SCAN+rVV10": 0.29, "optB88-vdW": 0.36, "RPBE": 0.48, "range": "0.19 eV, 52% of their mean size (0.07 eV without RPBE)", "signs": "agree"}, "clean": {"rev-vdW-DF2": -0.27, "r²SCAN+rVV10": -0.34, "optB88-vdW": -0.22, "RPBE": -0.18}}, "rise_from_the_clean_face_eV": {"rev-vdW-DF2": 0.59, "r²SCAN+rVV10": 0.63, "optB88-vdW": 0.57, "RPBE": 0.66, "range": "0.09 eV, 15% of their mean size (0.06 eV without RPBE)", "signs": "agree"}, "in_rev-vdW-DF2": {"bonded": "H to 1 Ni and 1 Si", "bonded_on_the_clean_face": "H to 2 Ni", "bonds_to_the_slab_Å": {"H1–Ni(s)": [1.55], "H1–Si(s)": [1.78]}, "bader_charge_e": -0.33, "work_function_eV": {"the_layer_alone": 5.68, "with_it": 5.69}, "wavenumbers_cm-1": "526 727 1638", "to_the_nearest_spectators_Å": ["H1–Si(l) 2.58", "H1–Cl(l) 2.63", "H1–Si(l) 2.82"], "structure_Å": "H1 0.00 0.00 0.25; Si(s) 1.25 0.39 -0.96; Ni(s) -0.27 -1.27 -0.61; Si(l) 1.76 -1.86 0.49; Cl(l) -0.22 1.69 2.25; Si(l) -1.57 -1.81 1.73"}, "notes_on_the_results": {"doubts": ["In rev-vdW-DF2 2 of 4 starts of H* didn't stay as they were. The lowest of those bonded to a spectator, or changed or pushed off one, 0.01 eV above the given state."]}, "run_times": ["a search for a fragment's layers with the learned potential PET-MAD (100 atoms): 3,895 s on 16 vCPUs (AMD EPYC).", "anneals by molecular dynamics, and relaxations with a learned potential, and not DFT (92 atoms): 109 s on one shared H100.", "relaxations with a learned potential, and not DFT, 2 runs (92 to 93 atoms): 1 s each on one shared H100.", "rev-vdW-DF2 relaxation of a slab in our DFT code, 8 runs (92 to 93 atoms): 97 to 305 s each on 16 vCPUs (AMD EPYC, Intel Xeon).", "rev-vdW-DF2 single point on a slab in our DFT code, with a search for lower electronic states, 3 runs (92 to 93 atoms): 39 to 381 s each on 16 vCPUs (AMD EPYC, Intel Xeon).", "a search for a fragment's poses with the learned potential PET-MAD (73 atoms): 54 s on 16 vCPUs (AMD EPYC).", "a search for a fragment's poses among spectators with the learned potential PET-MAD (93 atoms): 622 s on 16 vCPUs (Intel Xeon).", "r²SCAN+rVV10 single point on a slab in our DFT code, with a search for lower electronic states, 2 runs (92 to 93 atoms): 159 to 217 s each on 16 vCPUs (AMD EPYC, Intel Xeon).", "optB88-vdW single point on a slab in our DFT code, with a search for lower electronic states, 2 runs (92 to 93 atoms): 110 to 126 s each on 16 vCPUs (AMD EPYC, Intel Xeon).", "RPBE single point on a slab in our DFT code, with a search for lower electronic states, 2 runs (92 to 93 atoms): 55 s each on 16 vCPUs (AMD EPYC, Intel Xeon).", "rev-vdW-DF2 force constants of an adsorbate by finite differences in our DFT code (93 atoms): 205 s on 16 vCPUs (Intel Xeon)."]}